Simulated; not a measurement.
{"formula": "VSe2", "space_group": "P-3m1", "property": "a calculation that gave no result", "of": "the optical frequencies, with the atoms that move in each", "method": {"name": "lattice dynamics at Γ, starting from the crystal as relaxed in OFR2", "program": "VASP 6.6.1", "in_general": "The harmonic frequencies at the zone centre of the primitive cell are calculated in the ground state's own method and magnetic order, for a metal or an insulator. They leave out the longitudinal shift, anharmonicity and the rest of the zone, so they can't show that a crystal is stable. Against 15 or more crystals' measurements, r²SCAN's and HSE06's highest frequency was typically 2 or 3% off, more if soft. Our DFT code gives the force constants, or VASP the forces on displaced atoms, from which our own scripts take them. The scripts impose the crystal's symmetry and the acoustic sum rule, and find the modes."}, "notes": ["Its times may leave out other runs that it had begun."], "structure": {"cell": {"a": 3.338, "c": 6.131}, "sites": [["V", "1a", 0, 0, 0], ["Se", "2d", "1/3", "2/3", 0.2526]], "relaxed_in": "OFR2", "starting_structure": "a calculated one from the Materials Project"}, "notes_on_the_results": {"notes": ["The electrons did not reach self-consistency in VASP."]}, "run_times": {"this_calculation": ["VASP, OFR2 forces in one displaced cell for Γ phonons, 5 runs (12 atoms, 360 k-points, spin-polarised): 30 min to 1.8 h each on 16 vCPUs (AMD EPYC), summing to 5.5 h.", "VASP, OFR2 forces in one displaced cell for Γ phonons, with its SCF unconverged (12 atoms, 360 k-points, spin-polarised): 1.8 h on 16 vCPUs (AMD EPYC).", "Together these used 116 vCPU-hours."]}}